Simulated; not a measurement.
{"material": "amorphous Si₂₇As₂₀Te₅₃", "nominal_atomic_percent": {"As": 20.0, "Si": 27.0, "Te": 53.0}, "how_its_cells_were_made": "A learned potential (a NEP) cooled 6 melts of about 100 atoms (starting temperature 1200 K) at 0.7 K/ps, under 0.3 GPa, and another, PET-MAD, annealed them. VASP, in r²SCAN+rVV10 without spin, then relaxed each glass's atoms and volume at 0 K. The melts were cooled under a load, which was chosen to bring six trial glasses near their measured densities. So fast a quench leaves more disorder than a real glass has, and the composition may really crystallise or unmix.", "cells": 6, "density": {"method": "The volume that VASP's r²SCAN+rVV10 gave after the learned potential's quench.", "known_error": "It was about 4% under the measured density in 32 chalcogenide glasses and films.", "g_per_cm3": 4.53}, "thermal_conductivity": {"method": "Calculated by the harmonic theory of Allen and Feldman, in r²SCAN+rVV10 without spin, by our plane-wave PAW DFT code. That relaxed each cell's atoms again at its volume, to 0.003 eV/Å, and found its force constants by perturbation theory, at 300 eV and Γ. They were interpolated to 4×4×4 wavevectors, with the long-ranged forces of the Born charges. Those forces are left out in cells 2 and 6, where the filled and empty levels at that k-point, which may be a defect's, lie within 0.5 eV, and the levels there are smeared by 0.05 eV. A mode's diffusivity sums its couplings to the others by the heat flux, and we gave that sum's delta function a Gaussian's standard deviation of 0.37 to 0.38 meV, which is four spacings of the lower half of the modes. The modes have Bose–Einstein statistics, and the structure is frozen at every temperature. Anharmonicity, the long free paths of sound waves, any electrons' heat and a film's interfaces are left out.", "known_error": "It usually reads low, and it failed its check on changes. For about 35 chalcogenide glasses and films at room temperature, it gave a median of about 0.75 of the measured value, and 0.6 to 1.15 for eight in ten. Most bulk selenides read about 0.7, as did Ge₂Sb₂Te₅, the best-measured film, while one laboratory's films and two Te-rich glasses mostly read high. It followed the changes among bulk Ge–Ga–Se glasses, but among like tellurides it did worse than assuming none. Other temperatures are unchecked, and many such glasses soften or crystallise below 600 K.", "numerical_tests": "In tests on about ten chalcogenide cells, another k-point moved the value at 300 K by up to 4%, and the recommended 500 eV by about 1% at most. Leaving out the Born charges' forces lowered it by 2 to 6%. VASP's force constants, with our own sum, gave 7% more in one cell. Twice the atoms moved GeSe₂'s by −1 ± 3%.", "at_300_k_w_per_m_k": 0.117, "its_standard_error_over_the_cells": 0.002, "by_cell_at_300_k_w_per_m_k": {"1": 0.124, "2": 0.114, "3": 0.112, "4": 0.121, "5": 0.109, "6": 0.12}, "thermal_diffusivity_at_300_k_mm2_per_s": 0.101, "by_temperature_w_per_m_k": {"100 K": 0.106, "150 K": 0.112, "200 K": 0.114, "250 K": 0.116, "300 K": 0.117, "400 K": 0.118, "500 K": 0.118, "600 K": 0.118}}, "minimum_thermal_conductivity": {"method": "Cahill and Pohl's formula, for comparison, with the speeds of sound from Voigt's averages of VASP's r²SCAN+rVV10 elastic constants. For those a learned potential proposed how the ions follow a strain.", "known_error": "It reads high. For about 35 chalcogenides, the value at 300 K was a median 1.3 times the measured one, and 1.1 to 2.1 for eight in ten. Such cells' Young's moduli average about 14% under the measured ones, so the speeds are probably a little low.", "longitudinal_and_transverse_speeds_km_per_s": [2.32, 1.28], "at_300_k_w_per_m_k": 0.26, "at_high_temperature_w_per_m_k": 0.26}, "thermodynamics": {"method": "Our harmonic sums over the same r²SCAN+rVV10 modes of our DFT code, at constant volume.", "known_error": "They weren't checked against measurements. They leave out anharmonicity, expansion, the glass transition and the configurational entropy.", "heat_capacity_j_per_g_k": {"100 K": 0.181, "150 K": 0.216, "200 K": 0.237, "250 K": 0.249, "300 K": 0.256, "400 K": 0.264, "500 K": 0.269, "600 K": 0.271}, "vibrational_entropy_at_300_k_j_per_k_and_mole_of_atoms": 40.2, "zero_point_energy_mev_per_atom": 30.7}, "vibrations": {"method": "Our sums over the same harmonic r²SCAN+rVV10 modes and Allen–Feldman diffusivities of our DFT code, with the cells pooled. A participation ratio is 1 where all atoms share a mode's energy equally.", "known_error": "They weren't checked against measurements. In four cells of various glasses, VASP's wavenumbers agreed within about 5 cm⁻¹ (root mean square). So small a cell describes the lowest band poorly, and overstates a localised mode's participation ratio.", "columns": ["per cent of the modes", "their mean diffusivity in mm²/s", "per cent of the conductivity at 300 K", "their mean participation ratio at Γ", "per cent of the infrared intensity at Γ, by the Born charges of cells 1, 3, 4 and 5"], "by_wavenumber_per_cm": {"0 to 50": [17.3, 0.271, 50.2, 0.32, 1.8], "50 to 100": [27.6, 0.131, 38.5, 0.35, 5.6], "100 to 150": [12.5, 0.04, 5.2, 0.2, 4.3], "150 to 200": [11.5, 0.011, 1.3, 0.08, 6.6], "200 to 250": [5.3, 0.004, 0.2, 0.04, 3.3], "250 to 300": [1.6, 0.004, 0.1, 0.05, 4.4], "300 to 350": [9.7, 0.025, 2.1, 0.07, 46.1], "350 to 400": [11.0, 0.025, 2.2, 0.08, 25.7], "400 to 450": [2.1, 0.009, 0.1, 0.05, 1.6], "450 to 500": [1.2, 0.001, 0.0, 0.03, 0.6], "500 to 550": [0.1, 0.0, 0.0, 0.03, 0.0]}}, "dielectric_response": {"method": "Perturbation theory in r²SCAN+rVV10 by our DFT code, on one shifted k-point, with the ions' part from the harmonic modes at Γ. One soft mode can dominate that part in a cell, so these are medians over cells 1, 3, 4 and 5.", "known_error": "These weren't checked against measurements, and defect levels in a quenched cell's gap can inflate them. In 99 chalcogenide cells the electronic constant was a median 6% above that of a method in VASP, and the static one 9%. In cells 4 and 5, the program warned that the k-points may be too few for this response.", "electronic_dielectric_constant": 10.1, "static_dielectric_constant": 13.5, "mean_born_charges_e": {"As": -0.01, "Si": 1.66, "Te": -0.82}}, "run_times": ["r²SCAN+rVV10 relaxation, perturbation theory with a field and Allen–Feldman sums in our DFT code, 4 runs (100 atoms): 942 to 1,296 s each on 16 vCPUs (AMD EPYC).", "r²SCAN+rVV10 relaxation, perturbation theory and Allen–Feldman sums in our DFT code, 2 runs (100 atoms): 706 to 992 s each on 16 vCPUs (AMD EPYC)."]}